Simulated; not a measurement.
{"formula": "CuC2NH2Br", "space_group": "P-1", "property": "Seebeck coefficient against doping and temperature", "of": {"carriers": "holes"}, "method": {"name": "Boltzmann equation at a constant relaxation time, on r²SCAN's bands with spin–orbit coupling and without rVV10", "program": "The DFT code and BoltzTraP2 26.3.1", "known_error": "In our only tests with gaps over 1 eV in r²SCAN, on three oxides and TiCoSb, whose gaps reach 2.2 eV, it fell short of all 14 measured coefficients, typically by a third."}, "notes": ["BoltzTraP2 interpolated the bands from 335 k-points that symmetry leaves distinct, and misses further points near the edges by about 1 meV.", "Each mass is that of one parabolic band with as many holes and the same conductivity or Seebeck coefficient. Those are of the holes alone, and count the undoped crystal's own among them.", "While one sign of carrier conducts, the coefficient depends on how the relaxation time changes with energy, and not on its length. The second set of values has scattering in proportion to the density of states, which in doped crystals missed measurements by more, nearly always falling short, and sometimes had the wrong sign.", "Doping only moves the Fermi level in the static crystal's bands, which is crude at 10²¹ per cm³. Phonon drag and polarons are left out, and whether the crystal can be so doped or so heated isn't calculated.", "The remaining notes are on the crystal's structure and ground state.", "r²SCAN binds monovalent Cu in halides too weakly against divalent Cu and the metal, by 0.3 to 0.5 eV for each Cu atom in our tests against measurement. So it makes the real CuCl, CuBr and CuI unstable, and halides with less Cu too stable.", "r²SCAN+rVV10 puts Cu's and Ag's filled d levels too high, so such a compound's gap is typically 0.6 to 1.1 eV too narrow, and can close."], "caution": "Some of these results are doubtful; see the notes after them.", "structure": {"cell": {"a": 3.772, "b": 6.897, "c": 7.734, "alpha": 109.03, "beta": 99.26, "gamma": 95.76}, "sites": [["Cu", "2i", 0.1986, 0.443, 0.3728], ["C", "2i", 0.1148, 0.8262, 0.0098], ["C", "2i", 0.1887, 0.0068, 0.1643], ["N", "2i", 0.0746, 0.1826, 0.1561], ["H", "2i", 0.2102, 0.6857, 0.0181], ["H", "2i", 0.3403, 0.0117, 0.2976], ["Br", "2i", 0.2698, 0.3325, 0.6508]], "relaxed_in": "r²SCAN+rVV10", "starting_structure": "a measured one from the Crystallography Open Database"}, "values": {"net_doping_per_cm3": [1e+18, 1e+19, 1e+20, 1e+21], "seebeck_coefficient_microvolt_per_K": {"300 K": [736, 538, 340, 149], "600 K": [782, 591, 392, 193], "900 K": [36, 511, 420, 222]}, "seebeck_coefficient_with_scattering_by_density_of_states_microvolt_per_K": {"300 K": [688, 490, 297, 130], "600 K": [752, 568, 370, 175], "900 K": [-182, 415, 400, 204]}, "seebeck_coefficient_by_axis_microvolt_per_K": {"best conducting": {"300 K": [750, 551, 353, 155], "600 K": [792, 596, 398, 197], "900 K": [241, 584, 424, 224]}, "second": {"300 K": [707, 508, 313, 135], "600 K": [765, 574, 376, 179], "900 K": [-336, 451, 405, 207]}, "third": {"300 K": [684, 486, 288, 90], "600 K": [638, 573, 377, 193], "900 K": [291, -103, 427, 261]}}, "conductivity_over_relaxation_time_1e18_per_ohm_m_s": {"300 K": [0.0074, 0.074, 0.73, 6.8], "600 K": [0.0058, 0.057, 0.57, 5.3], "900 K": [0.026, 0.05, 0.43, 4.0]}, "conductivity_over_relaxation_time_by_axis_1e18_per_ohm_m_s": {"best conducting": {"300 K": [0.016, 0.16, 1.6, 15], "600 K": [0.013, 0.13, 1.3, 12], "900 K": [0.041, 0.11, 1.0, 9.4]}, "second": {"300 K": [0.0056, 0.055, 0.54, 4.3], "600 K": [0.0036, 0.036, 0.36, 3.2], "900 K": [0.028, 0.03, 0.25, 2.3]}, "third": {"300 K": [0.00095, 0.0095, 0.092, 0.64], "600 K": [0.00057, 0.0053, 0.052, 0.44], "900 K": [0.008, 0.01, 0.042, 0.38]}}, "undoped_seebeck_coefficient_microvolt_per_K": {"600 K": -108, "900 K": -85}, "undoped_seebeck_coefficient_with_scattering_by_density_of_states_microvolt_per_K": {"600 K": -392, "900 K": -281}, "undoped_seebeck_coefficient_by_axis_microvolt_per_K": {"best conducting": {"600 K": -317, "900 K": -168}, "second": {"600 K": 36, "900 K": -51}, "third": {"600 K": 423, "900 K": 230}}, "undoped_conductivity_over_relaxation_time_1e18_per_ohm_m_s": {"600 K": 0.00071, "900 K": 0.026}, "undoped_conductivity_over_relaxation_time_by_axis_1e18_per_ohm_m_s": {"best conducting": {"600 K": 0.0011, "900 K": 0.041}, "second": {"600 K": 0.00084, "900 K": 0.03}, "third": {"600 K": 0.0002, "900 K": 0.0075}}, "undoped_carriers_of_each_sign_per_cm3": {"600 K": 5.3e+16, "900 K": 2.5e+18}, "fermi_level_below_the_valence_band_top_eV": {"300 K": [-0.16, -0.1, -0.04, 0.04], "600 K": [-0.37, -0.25, -0.13, 0.0], "900 K": [-0.52, -0.42, -0.25, -0.06]}, "conductivity_mass_in_electron_masses": {"300 K": [3.8, 3.8, 3.9, 4.1], "600 K": [4.9, 4.9, 5.0, 5.3], "900 K": [6.5, 6.5, 6.5, 7.0]}, "seebeck_mass_in_electron_masses": {"300 K": [6.5, 6.5, 6.5, 6.0], "600 K": [4.9, 4.9, 4.9, 4.5], "900 K": [4.1, 4.1, 4.1, 3.9]}, "highest_power_factor_over_relaxation_time_1e10_W_per_m_K2_s": {"300 K": 15, "600 K": 20, "900 K": 20}, "doping_at_that_power_factor_per_cm3": {"300 K": 7e+20, "600 K": 1e+21, "900 K": 1e+21}, "seebeck_coefficient_at_that_power_factor_microvolt_per_K": {"300 K": 174, "600 K": 193, "900 K": 222}, "gap_of_these_bands_eV": 1.02}, "ground_state": {"method": "r²SCAN+rVV10", "program": "dft", "energy_above_hull_meV_per_atom": 209, "magnetic_order": "none"}, "notes_on_the_results": {"notes": ["The undoped crystal's own electrons and holes change the coefficient by 10 μV/K or more up to 10¹⁹ per cm³ at 900 K, and the second set's often at heavier doping and lower temperature too. Those values hang on the gap, and on giving electrons and holes the same relaxation time. r²SCAN usually makes a gap too narrow. HSE06 gives these bands a gap of 2.04 eV.", "The bands have a gap of 1.02 eV, against a gap of 1.03 eV without spin–orbit coupling.", "Within 0.3 eV of their top, the valence bands have maxima at Γ (one valley), at Γ (one valley, 0.03 eV lower) and at Γ (one valley, 0.25 eV lower).", "The undoped values hang on the gap, and the coefficient above all on the assumption that electrons and holes have the same relaxation time. At 600 K they hold only for a perfect crystal, since a real one's defects can outnumber so few carriers. At 300 K the gap is too wide for the sums to give them.", "The values without an axis are for grains of all orientations side by side. In so low a symmetry the axes are the conductivity's principal ones, which are found anew at each doping and temperature. It can conduct under 5% as well along the third as it does at best, so the coefficient there is of little use, and a few carriers of the other sign can set it.", "The highest power factor is sought among the dopings of 10¹⁷ to 10²¹ per cm³ that give the coefficient the carriers' own sign, and leave the Fermi level within 0.5 eV of the gap. At 600 and 900 K it is still rising at one of those limits."]}, "run_times": {"this_property": ["r²SCAN single point (14 atoms, 54 k-points): 9 s on 4 vCPUs (AMD EPYC).", "r²SCAN single point (14 atoms, 240 k-points): 10 s on 16 vCPUs (AMD EPYC).", "r²SCAN single point with band energies, 2 runs (14 atoms, 54 k-points): 5 s (bands at 67 k-points) and 6 s (bands at 200 k-points) on 16 vCPUs (AMD EPYC).", "r²SCAN+SOC single point with band energies, 2 runs (14 atoms, 54 k-points): 21 s (bands at 122 k-points) and 36 s (bands at 253 k-points) on 16 vCPUs (AMD EPYC).", "BoltzTraP2, band interpolation and Boltzmann transport (14 atoms, 8 bands, 335 irreducible k-points): 4 s on 4 vCPUs (Intel Xeon).", "BoltzTraP2, band interpolation and search for valleys (14 atoms, 8 bands, 335 irreducible k-points): 2 s on 4 vCPUs (Intel Xeon).", "Together these used 22 vCPU-minutes."]}}